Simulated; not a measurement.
{"formula": "GaAlSb2", "space_group": "P-4m2", "property": "point defect", "of": {"defect": "Mg on Al's site"}, "method": {"name": "HSE06 supercell at one k-point, with the atoms relaxed from where r²SCAN+rVV10 left them after a search in PBEsol, and corrected for its size, with r²SCAN+rVV10's changes of energy in a larger supercell of 96 atoms", "program": "VASP 6.6.1, with our DFT code for the band gap and the permittivities, and pydefect 0.10.1 for the correction", "known_error": "Only two deep acceptors' levels were checked, which were 0.06 and 0.13 eV deeper than measured; those tests had no larger supercell and no relaxation in the hybrid."}, "notes": ["Charges from +1 to −1 were calculated, in a supercell of 48 atoms whose images lie 11.5 Å apart. There, at one mean-value k-point, away from Γ, VASP relaxed seven defect structures with PBEsol, and then, with r²SCAN+rVV10, the best at each charge that the defect held. A relaxation stops, often at its first step in the second functional, once it is predicted to gain under 4 meV more in the first or 8 meV in the second, and that gain is counted. One that runs out of steps may have up to 50 meV left. The size correction (after Kumagai and Oba) uses a static permittivity of 13.6.", "Only the nearest neighbours are listed, so longer bonds may be left out.", "A shallow level's depth isn't the hybrid's own, since the model takes its mass and permittivity from the study in r²SCAN.", "The remaining notes are on the crystal's structure and ground state.", "Without spin–orbit coupling, a narrow gap in r²SCAN+rVV10 of a compound of Sb, Te, Hg or Tl can be too wide as well as too narrow.", "With spin–orbit coupling a gap in r²SCAN+rVV10 is usually too narrow, so it needn't be nearer the real one than the gap without."], "caution": "Some of these results are doubtful; see the notes after them.", "values": {"host_band_gap_eV": 1.1, "stable_charges": [0, -1], "transition_levels": [{"charges": "0/-1", "above_valence_band_eV": 0.02, "below_conduction_band_eV": 1.08, "kind": "shallow acceptor"}]}, "structure": {"cell": {"a": 4.338, "c": 6.129}, "sites": [["Ga", "1a", 0, 0, 0], ["Al", "1c", 0.5, 0.5, 0.5], ["Sb", "2g", 0, 0.5, 0.2487]], "relaxed_in": "r²SCAN+rVV10", "starting_structure": "an ordered model of a disordered alloy, made by putting other elements into a structure from the Materials Project or the Crystallography Open Database and relaxing it with the learned potential PET-OMat"}, "ground_state": {"method": "r²SCAN+rVV10", "program": "our DFT code", "energy_above_hull_meV_per_atom": 4, "magnetic_order": "none"}, "notes_on_the_results": {"notes": ["VASP then relaxed the perfect cell and two of the defect's structures in HSE06, on the same lattice but without dispersion forces. The perfect cell's atoms moved by up to 0.01 Å, which gained 0.00 eV, and the defect's structures were given the same moves beforehand. The valence-band top is the perfect cell's highest level, moved by r²SCAN's step from its k-point to the true top, and the gap of 1.1 eV is HSE06's by our DFT code. These values leave out spin–orbit coupling, which narrows the ground state's gap by 0.21 eV.", "With r²SCAN+rVV10, VASP also relaxed the states that are stable or nearly so in a larger supercell, of 96 atoms whose images lie 15.0 Å apart, and corrected them likewise. That changed their energies by 0.00 eV at −1. HSE06 wasn't run in that cell, and its energies at those charges are given the same changes.", "As the Fermi level rises through the gap, the defect's charge goes from 0 to −1. (0/−1) is shallow: no deeper state of its hole was found, and a hydrogen-like model with a calculated band mass of 0.3 free-electron masses binds it by roughly 0.022 eV. No positive state was found to be stable in the gap.", "Counting from the valence-band top, the study from r²SCAN+rVV10's energies, in the same gap, has (0/−1) shallow, about 0.022 eV from the valence-band top by a hydrogen-like model.", "At a charge of −1, it has 4 Sb at 2.73 Å, where Al had 4 Sb at 2.66 Å.", "In HSE06 some of the charge is in a band at a charge of 0, so that state is left out.", "The defect's own relaxation in HSE06 gained 0.00 eV at −1.", "These further numbers aren't settled. A state at a charge of 0 isn't counted, since some of the charge is in a band. If it is counted, then by HSE06's own states, at 0 and −1, (0/−1) lies 0.16 eV above the valence-band top. The energy of so spread a hole depends on the cell. At its one k-point, the perfect crystal's highest filled level lies 0.16 eV below the valence-band top, and the hole gains up to 0.09 eV by exchange with itself.", "Another form of this crystal is 1 meV per atom lower, so this one may be unstable to a distortion that this supercell can't hold."]}, "run_times": {"this_property": ["Our DFT code, r²SCAN single point, 2 runs (4 atoms): 5 s (72 k-points) and 13 s (360 k-points) on 4 vCPUs.", "Our DFT code, r²SCAN single point with band energies, 5 runs (4 atoms, 245 k-points): from 7 s (bands at 7 k-points) to 17 s (bands at 100 k-points) on 4 vCPUs, summing to 53 s.", "Our DFT code, HSE06 single point with band energies (4 atoms, 108 k-points, bands at 2 k-points): 31 s on 16 vCPUs (Intel Xeon).", "Our DFT code, r²SCAN DFPT Γ-point phonons, permittivity and Born charges with their ground state (4 atoms, 245 k-points, 1,568-point k-mesh for the density and further k-points of its own for the field's response): 66 s on 16 vCPUs (Intel Xeon).", "pydefect, finite-size charge corrections, 8 runs: 2 s each on 4 vCPUs, summing to 16 s.", "Its runs, timed or not, include those on the perfect crystal, and the semilocal search for the defect's structures."]}}